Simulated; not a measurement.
{"material": "amorphous SiO₂/largely crystalline HfO₂ with an oxide layer of 50% B and 50% Y", "family": "dipole layers between amorphous silica and largely crystalline hafnia", "design": {"dopant": "B", "codopant": "Y", "share": 50}, "added_cations_1e14_per_cm2": {"B": 3.63, "Y": 3.63}, "method": "Learned potentials made this structure. NEP89 quenched the two films, and PET-MAD relaxed them, and then, with every mass set to 25 u, melted the middle of the stack at 5000 K, held it at 3200 K for 4.5 ps, cooled it to 1400 K in 9 ps and then to 100 K, and relaxed it. r²SCAN at 500 eV (PAW, Γ point, dipole correction) then relaxed it for up to 12 steps, towards 0.12 eV/Å. Atoms tagged 0 stayed where the potentials put them, and those tagged 2 moved as one body. The undoped stacks' and crystalline oxides' values were calculated beforehand in the DFT code, with the same PAW files. A threshold shift is the vacuum step of a blank, which is the same stack with a layer of HfO₂, less this stack's.", "check_against_measurements": "This method missed its check: for six elements, differences between mean shifts were 0.32 V off, where 0.25 was allowed and predicting no change gives 0.44. That supports a large change's direction, and not its size. The other quantities are unchecked. No measured shift was compared for B. Measured with Y alone, in other stacks: −0.14 V for 0.1 nm of its oxide, and −0.22 V for 0.7 nm (Zheng et al., IEEE Transactions on Electron Devices, 2022).", "limits": "There is no silicon channel, gate metal or fixed charge, and the layer was put at the interface by hand. The potentials have no explicit long-range electrostatics. PET-MAD's energies favour large dipoles more than r²SCAN's do, so it probably exaggerates differences between layers. The slab's free faces can set its gap. The melt's height is fixed by an assumed volume for each oxide, which the added thickness mostly repeats.", "note": "This is one small glass. Its step scatters from glass to glass by 0.6 to 1.2 V, depending on the layer, so only the mean of many is a prediction. A state's shares are as the DFT code divides it among the atoms, and another division would give other shares.", "zero_of_the_shifts": "The blank only adds HfO₂ to HfO₂, which should shift nothing, yet its vacuum step lies 0.26 ± 0.05 V from that of the stack with no layer, for an unknown cause. So the zero of these shifts is unsure by about that much, and those from the blank were mostly more negative than the measured ones. This layer's mean shift is negative from the blank and positive from the stack with no layer, so the calculation doesn't show which way it moves a threshold.", "threshold_shift_of_all_cells_V": {"mean": -0.194, "standard_error": 0.08, "cells": 128, "mean_from_the_stack_with_no_layer": 0.071}, "r2SCAN": {"vacuum_step_hafnia_less_silica_eV": -1.561, "slab_gap_eV": 4.201, "highest_filled_state_shares": {"O": 0.95, "Si": 0.01, "Hf": 0.02, "B": 0.01, "Y": 0.02}, "lowest_empty_state_shares": {"O": 0.39, "Si": 0.0, "Hf": 0.61, "B": 0.0, "Y": 0.0}, "threshold_shift_V": 0.041, "largest_force_left_eV_per_angstrom": 0.098, "dopants": {"B": {"effective_coordination_number": 2.97, "oxygen_bond_angstrom": 1.368, "share_of_its_oxygens_on_Si": 0.55, "share_of_its_oxygens_on_Hf": 0.36}, "Y": {"effective_coordination_number": 5.69, "oxygen_bond_angstrom": 2.307, "share_of_its_oxygens_on_Si": 0.5, "share_of_its_oxygens_on_Hf": 0.77}}, "Si_O_Si_bridges": 38, "oxygens_on_one_Si": 21, "O_O_bonds": 0}, "structure_from_the_learned_potentials": {"cell_angstrom": [10.5, 10.5, 29.0], "elements": "O Si O Si O O O Si O O Si Si O O Si Si O Si O Si O O O O O O Si O O Si Si O Si O O O O O O O O O Si O Si Si Si Si O O O O O O O O Si Si O O O O Si Si O O Si O O O O Si O O Hf O Hf O O O O O O O Hf Hf O Hf O O O O O O O O O O O Hf O Hf O O O Hf Hf O Hf O Hf O O O O Hf O O O O O Hf Hf Hf O Hf O Hf O O O O O Hf Hf O Hf Hf Hf O Hf O Hf O O B O Y O Y B O O Y Y O O O O O B B O O", "tags": "10011010111001110001011000111001110010000001100101111000100010110011111012112111111111122212211122222221211122212221212122211111222121122221112211111111111111111111", "positions_angstrom": [[7.026, 10.246, 10.793], [8.084, 5.656, 6.619], [2.458, 1.23, 7.816], [8.655, 2.902, 14.238], [4.174, 6.321, 9.998], [4.621, 7.228, 5.524], [2.506, 2.964, 9.881], [8.967, 0.831, 7.204], [4.063, 8.287, 11.928], [6.067, 7.908, 10.454], [1.626, 2.277, 11.058], [7.81, 8.662, 6.821], [7.625, 8.585, 8.454], [8.49, 6.675, 10.69], [4.929, 7.046, 11.276], [6.576, 9.14, 9.585], [8.011, 5.58, 8.248], [2.859, 3.557, 5.786], [8.404, 7.239, 6.292], [4.701, 4.307, 17.728], [5.014, 1.647, 7.262], [5.071, 1.997, 20.118], [0.662, 3.47, 11.568], [6.356, 9.006, 6.189], [0.539, 3.223, 7.984], [4.599, 8.04, 7.988], [6.035, 1.057, 11.159], [9.176, 4.252, 10.17], [9.094, 5.028, 12.645], [5.016, 5.669, 5.938], [3.93, 6.607, 8.414], [9.714, 9.76, 10.938], [1.228, 7.388, 9.259], [1.68, 1.705, 17.991], [9.648, 1.973, 6.255], [4.716, 5.544, 7.516], [8.364, 4.795, 17.342], [10.43, 6.488, 8.972], [6.643, 5.344, 5.854], [5.637, 10.237, 8.778], [2.336, 6.854, 8.172], [2.965, 3.714, 7.398], [6.07, 1.26, 8.409], [9.058, 2.56, 12.608], [8.921, 6.616, 12.252], [10.417, 3.417, 6.465], [4.815, 8.59, 6.458], [8.561, 3.723, 18.664], [9.85, 0.458, 8.498], [1.013, 0.959, 10.367], [4.298, 1.634, 14.069], [2.395, 1.848, 12.392], [1.634, 7.174, 10.818], [3.967, 4.629, 5.192], [7.546, 1.38, 7.762], [0.984, 8.976, 9.063], [3.609, 0.882, 12.809], [3.644, 0.997, 6.673], [3.87, 9.921, 6.243], [9.304, 4.615, 6.234], [4.508, 0.66, 11.483], [1.226, 3.705, 5.483], [9.048, 5.756, 9.478], [9.606, 3.829, 11.681], [8.76, 9.914, 6.416], [3.258, 1.998, 5.427], [0.123, 10.231, 9.72], [7.837, 7.294, 13.205], [6.056, 2.032, 9.846], [3.85, 2.853, 17.862], [6.694, 1.586, 12.508], [2.073, 2.758, 8.35], [1.658, 2.726, 20.156], [3.309, 9.131, 21.987], [6.26, 1.247, 14.63], [8.438, 7.766, 20.153], [1.557, 8.017, 22.272], [1.533, 7.793, 20.161], [1.508, 0.04, 19.914], [6.61, 9.98, 18.666], [1.519, 9.832, 16.313], [5.722, 4.778, 18.939], [5.234, 0.445, 16.141], [7.393, 2.617, 18.18], [3.18, 1.373, 19.571], [3.133, 6.655, 19.548], [8.395, 9.411, 16.522], [10.307, 0.104, 23.375], [8.556, 4.201, 23.801], [5.055, 4.201, 23.808], [3.1, 7.932, 18.05], [8.559, 1.395, 23.75], [1.559, 9.455, 23.799], [3.343, 5.173, 18.162], [5.834, 7.88, 15.548], [7.99, 6.373, 15.652], [10.306, 9.131, 21.986], [8.556, 9.453, 23.801], [5.056, 6.644, 23.751], [3.308, 5.351, 23.377], [10.304, 1.354, 21.79], [3.309, 0.1, 23.378], [1.554, 6.645, 23.744], [8.612, 2.65, 20.187], [1.553, 1.397, 23.748], [10.422, 1.385, 19.554], [10.222, 6.576, 19.724], [3.51, 10.436, 18.179], [6.807, 0.102, 23.377], [3.309, 3.881, 21.986], [8.555, 2.766, 22.275], [10.13, 0.048, 17.939], [6.803, 3.882, 21.988], [3.309, 1.354, 21.795], [5.057, 9.452, 23.804], [1.687, 3.747, 18.127], [6.802, 6.605, 21.795], [7.149, 3.449, 14.444], [6.804, 9.133, 21.985], [5.058, 7.38, 19.983], [10.306, 6.603, 21.791], [8.556, 8.017, 22.275], [6.805, 5.35, 23.379], [10.146, 10.5, 15.784], [8.616, 5.131, 19.715], [1.562, 9.288, 18.297], [7.432, 6.995, 17.899], [7.665, 8.39, 14.926], [1.56, 4.203, 23.801], [3.308, 6.604, 21.794], [5.06, 1.395, 23.753], [6.838, 9.982, 13.954], [8.558, 6.642, 23.745], [6.948, 1.302, 19.619], [6.796, 6.267, 19.704], [10.308, 3.879, 21.986], [5.057, 8.014, 22.276], [1.558, 2.765, 22.274], [10.308, 5.351, 23.374], [1.214, 5.373, 19.314], [8.565, 9.192, 18.545], [10.321, 7.978, 18.281], [5.056, 2.764, 22.278], [6.805, 1.356, 21.793], [5.368, 6.067, 12.465], [7.942, 6.024, 16.963], [8.722, 0.157, 19.922], [5.116, 9.046, 17.304], [9.917, 3.639, 14.94], [3.004, 1.171, 16.236], [3.087, 8.684, 12.756], [3.096, 9.941, 13.342], [1.469, 3.763, 16.141], [6.148, 5.58, 14.508], [8.601, 0.09, 12.562], [10.391, 7.208, 12.467], [0.772, 1.681, 15.268], [5.195, 4.638, 16.254], [9.553, 9.461, 14.219], [8.515, 1.375, 14.843], [1.164, 7.424, 12.082], [0.545, 3.038, 15.44], [10.114, 3.18, 18.35], [1.989, 7.925, 13.042]]}, "structure_after_r2SCAN": {"cell_angstrom": [10.5, 10.5, 29.0], "elements": "O Si O Si O O O Si O O Si Si O O Si Si O Si O Si O O O O O O Si O O Si Si O Si O O O O O O O O O Si O Si Si Si Si O O O O O O O O Si Si O O O O Si Si O O Si O O O O Si O O Hf O Hf O O O O O O O Hf Hf O Hf O O O O O O O O O O O Hf O Hf O O O Hf Hf O Hf O Hf O O O O Hf O O O O O Hf Hf Hf O Hf O Hf O O O O O Hf Hf O Hf Hf Hf O Hf O Hf O O B O Y O Y B O O Y Y O O O O O B B O O", "tags": "10011010111001110001011000111001110010000001100101111000100010110011111012112111111111122212211122222221211122212221212122211111222121122221112211111111111111111111", "positions_angstrom": [[7.076, 10.278, 10.745], [8.084, 5.656, 6.619], [2.458, 1.23, 7.816], [8.804, 2.873, 14.148], [4.186, 6.326, 9.989], [4.621, 7.228, 5.524], [2.522, 2.938, 9.874], [8.967, 0.831, 7.204], [4.072, 8.248, 11.961], [6.062, 7.945, 10.458], [1.638, 2.281, 11.059], [7.81, 8.662, 6.821], [7.625, 8.585, 8.454], [8.479, 6.648, 10.645], [4.946, 7.045, 11.258], [6.588, 9.154, 9.579], [8.011, 5.58, 8.248], [2.859, 3.557, 5.786], [8.404, 7.239, 6.292], [4.912, 4.245, 17.546], [5.014, 1.647, 7.262], [5.301, 1.982, 19.882], [0.72, 3.515, 11.562], [6.356, 9.006, 6.189], [0.539, 3.223, 7.984], [4.599, 8.04, 7.988], [6.079, 1.079, 11.118], [9.232, 4.23, 10.11], [9.045, 4.988, 12.583], [5.016, 5.669, 5.938], [3.93, 6.607, 8.414], [9.715, 9.658, 10.882], [1.231, 7.391, 9.252], [1.873, 1.674, 17.778], [9.648, 1.973, 6.255], [4.716, 5.544, 7.516], [8.569, 4.767, 17.115], [10.43, 6.488, 8.972], [6.643, 5.344, 5.854], [5.637, 10.237, 8.778], [2.336, 6.854, 8.172], [2.965, 3.714, 7.398], [6.07, 1.26, 8.409], [9.134, 2.521, 12.502], [8.935, 6.582, 12.189], [10.417, 3.417, 6.465], [4.815, 8.59, 6.458], [8.782, 3.695, 18.424], [9.85, 0.458, 8.498], [0.952, 0.972, 10.411], [4.416, 1.645, 13.988], [2.447, 1.845, 12.365], [1.663, 7.186, 10.801], [3.967, 4.629, 5.192], [7.546, 1.38, 7.762], [0.984, 8.976, 9.063], [3.681, 0.896, 12.756], [3.644, 0.997, 6.673], [3.87, 9.921, 6.243], [9.304, 4.615, 6.234], [4.56, 0.642, 11.431], [1.226, 3.705, 5.483], [9.064, 5.74, 9.451], [9.65, 3.826, 11.623], [8.76, 9.914, 6.416], [3.258, 1.998, 5.427], [0.122, 10.219, 9.708], [7.841, 7.299, 13.088], [6.068, 2.064, 9.821], [4.044, 2.808, 17.686], [6.749, 1.616, 12.452], [2.073, 2.758, 8.35], [1.893, 2.725, 19.918], [3.544, 9.113, 21.742], [6.397, 1.272, 14.552], [8.66, 7.734, 19.925], [1.792, 7.999, 22.028], [1.752, 7.775, 19.922], [1.706, 0.028, 19.708], [6.822, 9.957, 18.486], [1.694, 9.782, 16.117], [5.948, 4.718, 18.739], [5.386, 0.412, 16.02], [7.638, 2.561, 17.922], [3.398, 1.356, 19.342], [3.346, 6.629, 19.305], [8.578, 9.395, 16.358], [10.542, 0.086, 23.131], [8.791, 4.183, 23.557], [5.29, 4.183, 23.564], [3.294, 7.886, 17.814], [8.794, 1.377, 23.506], [1.794, 9.437, 23.555], [3.569, 5.131, 17.955], [5.976, 7.838, 15.43], [8.181, 6.367, 15.452], [10.541, 9.113, 21.742], [8.791, 9.435, 23.557], [5.291, 6.626, 23.507], [3.543, 5.333, 23.133], [10.539, 1.336, 21.546], [3.544, 0.082, 23.134], [1.789, 6.627, 23.5], [8.83, 2.637, 19.941], [1.788, 1.379, 23.503], [10.643, 1.37, 19.321], [10.44, 6.544, 19.483], [3.68, 10.385, 17.998], [7.042, 0.084, 23.133], [3.544, 3.863, 21.742], [8.79, 2.748, 22.031], [10.344, 0.017, 17.744], [7.038, 3.864, 21.743], [3.544, 1.336, 21.551], [5.292, 9.434, 23.56], [1.91, 3.724, 17.895], [7.036, 6.587, 21.551], [7.304, 3.407, 14.383], [7.039, 9.115, 21.741], [5.282, 7.366, 19.714], [10.542, 6.585, 21.547], [8.79, 7.999, 22.031], [7.04, 5.332, 23.135], [10.312, 10.45, 15.594], [8.834, 5.098, 19.482], [1.76, 9.254, 18.104], [7.649, 6.96, 17.695], [7.776, 8.393, 14.792], [1.795, 4.185, 23.557], [3.543, 6.586, 21.549], [5.295, 1.377, 23.509], [6.961, 10.006, 13.865], [8.793, 6.624, 23.501], [7.166, 1.279, 19.386], [7.016, 6.224, 19.479], [10.543, 3.861, 21.742], [5.292, 7.996, 22.032], [1.794, 2.747, 22.029], [10.543, 5.333, 23.13], [1.432, 5.365, 19.059], [8.774, 9.178, 18.363], [10.524, 7.95, 18.055], [5.291, 2.746, 22.034], [7.04, 1.338, 21.549], [5.414, 6.029, 12.396], [8.153, 6.002, 16.755], [8.939, 0.145, 19.722], [5.286, 8.999, 17.182], [10.112, 3.597, 14.761], [3.144, 1.083, 16.021], [3.095, 8.71, 12.749], [3.176, 9.971, 13.338], [1.698, 3.695, 15.908], [6.292, 5.569, 14.352], [8.685, 0.105, 12.463], [10.422, 7.096, 12.432], [0.941, 1.622, 15.069], [5.388, 4.572, 16.072], [9.677, 9.43, 14.042], [8.684, 1.342, 14.738], [1.17, 7.432, 12.053], [0.75, 2.982, 15.234], [10.341, 3.174, 18.116], [1.938, 8.033, 13.006]]}, "run_times": ["melt and quench of 2 cells with the learned potential PET-MAD, 64 runs (164 atoms): 2,114 to 5,485 s each on 4 vCPUs (AMD EPYC, Intel Xeon).", "r²SCAN relaxation, 128 runs (164 atoms): 118 to 1,173 s each on 16 vCPUs (AMD EPYC, Intel Xeon).", "HSE06 single point, 4 runs (164 atoms): 602 to 1,145 s each on 16 vCPUs (Intel Xeon)."]}